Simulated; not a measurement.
{"formula": "HfSe3", "space_group": "P2_1/m", "property": "a calculation that gave no result", "of": {"calculation": "a random alloy's supercell", "settings": {"element": "Hf", "by": "Np", "share": 0.25}}, "method": {"name": "a random alloy's supercell, for the crystal as relaxed in r²SCAN+rVV10", "program": "dft"}, "notes": ["The remaining notes are on the crystal's structure and ground state.", "With spin–orbit coupling a gap in r²SCAN+rVV10 is usually too narrow, so it needn't be nearer the real one than the gap without."], "caution": "The crystal's structure or ground state is in some doubt; see the notes after the results.", "structure": {"cell": {"a": 5.404, "b": 3.726, "c": 9.464, "beta": 97.66}, "sites": [["Hf", "2e", 0.214, 0.25, 0.3435], ["Se", "2e", 0.047, 0.25, 0.8259], ["Se", "2e", 0.6117, 0.25, 0.8307], ["Se", "2e", 0.7372, 0.25, 0.4469]], "relaxed_in": "r²SCAN+rVV10", "starting_structure": "a calculated one from the Materials Project"}, "ground_state": {"method": "r²SCAN+rVV10", "program": "dft", "energy_above_hull_meV_per_atom": 0, "magnetic_order": "none"}, "notes_on_the_results": {"notes": ["It was stopped before it finished.", "The remaining notes are on the crystal's structure and ground state.", "At its size, the gap in r²SCAN+rVV10 is typically 20 to 40% too narrow, by our tests, and can be under half the real one."]}, "run_times": {"this_calculation": ["The learned potential PET-OMat, first guess at the structure, which DFT may not use (8 atoms): 12 s on 4 vCPUs (Intel Xeon).", "r²SCAN+rVV10 single point, 2 runs (8 atoms, 48 k-points, spin-polarised): 66 s to 6.0 min each on 4 vCPUs (AMD EPYC).", "r²SCAN+rVV10 single point, 16 runs (spin-polarised): from 21 s (8 atoms, 168 k-points, light settings) to 7.4 min (32 atoms, 45 k-points, light settings) on 16 vCPUs (AMD EPYC), summing to 17 min.", "r²SCAN+rVV10 relaxation, 5 runs (spin-polarised): from 97 s (8 atoms, 80 k-points, 6 steps) to 7.2 min (8 atoms, 168 k-points, 11 steps) on 16 vCPUs (AMD EPYC), summing to 20 min.", "r²SCAN+rVV10 single point with band energies, 2 runs (16 atoms, 224 k-points, spin-polarised): 2.0 min (bands at 26 k-points) and 3.0 min (bands at 164 k-points) on 16 vCPUs (AMD EPYC).", "The learned potential PET-OMat, relaxations of the shaken end members, with the choice of their supercell (64 atoms): 78 s on 4 vCPUs (Intel Xeon).", "icet and the learned potential PET-OMat, search for a special quasirandom structure, and its relaxation to start DFT from (64 atoms): 93 s on 4 vCPUs (Intel Xeon).", "r²SCAN+rVV10 relaxation, with its SCF unconverged (64 atoms, 30 k-points, spin-polarised): 5.1 h on 16 vCPUs (AMD EPYC).", "r²SCAN+rVV10 relaxation, out of memory (64 atoms, 30 k-points, spin-polarised): 13 s on 32 vCPUs (AMD EPYC).", "r²SCAN+rVV10 relaxation, unfinished (64 atoms, 30 k-points, spin-polarised): 9.8 h on 16 vCPUs (AMD EPYC).", "Together these used 251 vCPU-hours."]}}